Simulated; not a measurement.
{"material": "amorphous Si₆₉Zr₂₄B₇ oxynitride with 30% N", "nominal_atomic_percent": {"B": 2.58, "N": 18.92, "O": 44.16, "Si": 25.47, "Zr": 8.86}, "how_its_cells_were_made": "The learned potential PET-MAD-S 1.6 cooled 6 melts of about 100 atoms (starting temperature 4100 to 4400 K) at 110 to 120 K/ps, with its pressure corrected to DFT's, to 45% of their starting temperature, and then to 300 K in a few ps. VASP, in r²SCAN+rVV10 without spin, then relaxed each glass's atoms and volume at 0 K. Springs kept the hot anions from pairing. So fast a quench leaves more disorder than a real glass has, and the composition may really crystallise or unmix.", "cell": "Number 5 of 6. One cell's values scatter about the glass's.", "atoms_in_the_cell": {"B": 2, "N": 20, "O": 45, "Si": 27, "Zr": 9}, "structure": {"method": "A learned potential's quench, last relaxed in r²SCAN+rVV10 by our DFT code.", "cubic_cell_side_angstrom": 10.98, "positions_angstrom": {"B": [[0.33, 9.27, 1.21], [7.03, 10.97, 3.77]], "N": [[2.12, 0.89, 9.64], [10.07, 1.26, 2.63], [8.08, 7.03, 10.97], [5.54, 7.1, 6.81], [6.24, 1.08, 4.26], [4.73, 2.7, 6.19], [1.35, 6.55, 4.01], [0.88, 10.58, 0.91], [4.59, 4.45, 2.93], [3.2, 4.07, 0.44], [6.0, 4.79, 0.88], [8.06, 6.59, 8.25], [6.97, 2.46, 7.12], [6.54, 10.83, 2.35], [10.59, 7.82, 7.37], [1.89, 7.08, 9.3], [4.35, 6.82, 10.01], [4.25, 3.03, 8.96], [0.71, 9.66, 9.18], [7.94, 8.36, 6.16]], "O": [[7.8, 0.48, 8.4], [7.35, 5.56, 3.46], [5.0, 2.18, 1.63], [5.79, 6.95, 2.21], [9.45, 2.25, 0.13], [8.88, 1.23, 5.89], [10.15, 8.88, 0.62], [3.44, 5.38, 7.51], [5.82, 8.93, 0.76], [6.02, 4.74, 8.08], [2.52, 7.59, 6.43], [9.64, 4.0, 1.69], [1.31, 4.51, 2.42], [9.9, 6.77, 4.86], [10.36, 6.98, 9.78], [2.93, 9.28, 10.73], [3.75, 10.43, 2.95], [7.6, 5.39, 6.03], [7.86, 10.44, 10.84], [9.12, 4.68, 9.98], [9.43, 4.2, 4.41], [9.62, 6.87, 2.3], [8.77, 9.11, 8.71], [6.87, 3.39, 4.56], [1.22, 0.41, 3.5], [6.13, 8.52, 4.35], [5.5, 9.8, 6.55], [8.15, 10.36, 4.2], [1.51, 2.12, 1.46], [2.33, 3.19, 4.98], [3.16, 0.62, 5.21], [3.99, 6.01, 5.03], [6.18, 9.52, 9.07], [2.08, 9.12, 4.31], [8.08, 8.79, 2.01], [0.4, 10.92, 6.2], [3.41, 7.63, 2.53], [7.55, 2.33, 2.1], [10.34, 9.21, 4.43], [3.77, 8.92, 8.34], [0.58, 4.03, 10.84], [2.38, 1.83, 7.34], [4.5, 0.48, 8.32], [9.94, 1.81, 8.12], [0.96, 8.36, 2.0]], "Si": [[8.88, 7.97, 7.53], [4.96, 9.95, 8.07], [3.83, 6.61, 6.53], [3.37, 1.6, 8.76], [5.98, 5.37, 2.55], [5.45, 3.21, 7.75], [9.12, 2.34, 1.76], [1.7, 3.67, 1.04], [3.15, 2.13, 5.88], [6.77, 5.95, 7.31], [7.13, 9.84, 1.13], [8.45, 1.6, 7.43], [2.6, 10.68, 4.03], [6.18, 1.54, 2.54], [7.89, 4.61, 4.69], [0.44, 7.93, 8.91], [1.74, 10.39, 10.38], [3.22, 8.07, 9.63], [9.96, 3.79, 0.02], [4.63, 3.79, 1.3], [9.07, 7.78, 1.09], [6.26, 2.26, 5.54], [1.97, 7.87, 3.14], [6.24, 8.45, 6.01], [7.67, 10.13, 9.24], [8.91, 6.28, 9.7], [0.65, 0.88, 2.0]], "Zr": [[10.07, 0.27, 4.65], [6.01, 6.75, 0.17], [0.57, 0.56, 8.05], [8.62, 8.19, 4.18], [4.96, 8.86, 2.68], [3.18, 5.25, 9.47], [10.56, 5.46, 3.34], [2.88, 4.85, 3.97], [0.67, 7.91, 5.63]]}}, "density": {"method": "The volume that VASP's r²SCAN+rVV10 gave after the learned potential's quench.", "known_error": "It was 4% from the measured density (root mean square) in 45 oxide glasses and dense films.", "g_per_cm3": 3.26}, "thermal_conductivity": {"method": "Calculated by the harmonic theory of Allen and Feldman, in r²SCAN+rVV10 without spin, by our plane-wave PAW DFT code. That relaxed the cell's atoms again at its volume, to 0.003 eV/Å, and found its force constants by perturbation theory, at 500 eV and Γ. They were interpolated to 4×4×4 wavevectors, with the long-ranged forces of the Born charges. A mode's diffusivity sums its couplings to the others by the heat flux, and we gave that sum's delta function a Gaussian's standard deviation of 1.5 meV, which is four spacings of the lower half of the modes. The modes have Bose–Einstein statistics, and the structure is frozen at every temperature. Anharmonicity, the long free paths of sound waves, any electrons' heat and a film's interfaces are left out.", "known_error": "It usually reads low, and it failed its check on films. For about 55 bulk oxide glasses at room temperature, it gave a median 0.8 of the measured value, and 0.65 to 1.1 for eight in ten. About a quarter of those were measured as diffusivities, which we multiplied by our own heat capacities. For 19 oxide and nitride films the median was 0.8 too, but that range was 0.5 to 1.6, and it predicted the changes between one laboratory's films no better than assuming none. In–Zn and In–Ga–Zn oxides read 0.45 to 0.75, and no oxide of Hf or Zr could be checked. Other temperatures are nearly unchecked, and the cold values can be much lower still, as Si₃N₄'s was at 100 K.", "at_300_k_w_per_m_k": 0.797, "along_x_y_and_z_at_300_k_w_per_m_k": [0.901, 0.799, 0.69], "by_temperature_w_per_m_k": {"100 K": 0.362, "150 K": 0.521, "200 K": 0.639, "250 K": 0.728, "300 K": 0.797, "400 K": 0.892, "500 K": 0.951, "600 K": 0.99}}, "dielectric_response": {"method": "Perturbation theory in r²SCAN+rVV10 by our DFT code, on a shifted 2×2×2 mesh, with the ions' part from the harmonic modes at Γ. One soft mode can dominate that part in a cell.", "known_error": "These weren't themselves checked against measurements. In 356 oxide cells both constants were a median 2% above those of a method in VASP, whose static constant erred by about 25% against measured oxides. That one was 1.6 to 1.8 times too high for five of nine films with much La or Zr, and only 0.4 to 0.6 of the four highest measured constants, those of Nb₂O₅, SrTa₂O₆, LaLuO₃ and a bismuth borate.", "electronic_dielectric_constant": 3.33, "static_dielectric_constant": 7.67, "mean_born_charges_e": {"B": 2.19, "N": -2.34, "O": -1.97, "Si": 3.36, "Zr": 4.46}}, "run_times": ["r²SCAN+rVV10 relaxation, perturbation theory with a field and Allen–Feldman sums in our DFT code (103 atoms): 314 s on 16 vCPUs (AMD EPYC)."]}